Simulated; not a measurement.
{"formula": "Ca3AlN3", "space_group": "P6_3/m", "property": "band gap", "method": {"name": "HSE06, without phonons or spin–orbit coupling, but for the values that name the coupling", "program": "dft", "known_error": "In our tests on 150 semiconductors to which it gave 1 to 4 eV, HSE06 missed the measured gap by 0.3 eV on average, and was up to about 1 eV too narrow in ionic ones."}, "caution": "The crystal's structure or ground state is in some doubt; see the notes after the results.", "values": {"band_gap_eV": 1.76, "gap_type": "indirect, but nearly direct", "valence_top_at": "K", "conduction_bottom_at": "Γ", "least_direct_gap_eV": 1.78, "least_direct_gap_at": "Γ", "band_gap_with_spin_orbit_eV": 1.76}, "structure": {"cell": {"a": 7.169, "c": 5.03}, "sites": [["Ca", "6h", 0.3517, 0.0715, 0.25], ["Al", "2c", "1/3", "2/3", 0.25], ["N", "6h", 0.0933, 0.6959, 0.25]], "relaxed_in": "r²SCAN", "starting_structure": "a guess, made by putting other elements into another crystal's structure, and relaxing or resizing it with learned potentials"}, "ground_state": {"method": "r²SCAN", "program": "dft", "energy_above_hull_meV_per_atom": 70, "band_gap_eV": 1.17, "magnetic_order": "none"}, "notes_on_the_results": {"notes": ["Spin–orbit coupling doesn't change the gap in r²SCAN on this structure, and so is taken not to change HSE06's.", "The remaining notes are on the crystal's structure and ground state.", "The crystal lies 70 meV per atom above another structure of this formula, one from the Materials Project in space group P2_1/c."]}, "run_times": {"this_property": ["HSE06 single point with band energies (14 atoms, 96 k-points, bands at 1 k-point): 29 s on 16 vCPUs (Intel Xeon).", "r²SCAN+SOC single point with band energies (14 atoms, 80 k-points, with a search for the band edges over many further k-points): 16 s on 16 vCPUs (Intel Xeon).", "Together these used 12 vCPU-minutes.", "Of these, the runs added for a study of the band edges with spin–orbit coupling (methods run: r²SCAN+SOC) used 4.3 vCPU-minutes.", "A calculation may also rest on runs that weren't added for it."]}}